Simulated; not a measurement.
{"formula": "NaCN2H", "space_group": "Pbcm", "property": "band gap", "method": {"name": "HSE06, without phonons or spin–orbit coupling, but for the values that name the coupling", "program": "dft"}, "structure": {"cell": {"a": 3.461, "b": 10.395, "c": 6.424}, "sites": [["Na", "4c", 0.2326, 0.25, 0], ["C", "4d", 0.1964, 0.5494, 0.25], ["N", "4d", 0.119, 0.4299, 0.25], ["N", "4d", 0.2946, 0.6593, 0.25], ["H", "4d", 0.1712, 0.9133, 0.25]], "relaxed_in": "r²SCAN", "starting_structure": "a measured one from the Crystallography Open Database"}, "values": {"band_gap_eV": 5.56, "gap_type": "direct", "valence_top_at": "Γ", "conduction_bottom_at": "Γ", "least_direct_gap_eV": 5.56, "band_gap_with_spin_orbit_eV": 5.56}, "ground_state": {"method": "r²SCAN", "program": "dft", "energy_above_hull_meV_per_atom": 41, "band_gap_eV": 4.68, "magnetic_order": "none"}, "notes_on_the_results": {"notes": ["Spin–orbit coupling doesn't change the gap in r²SCAN on this structure, and so is taken not to change HSE06's."], "on_the_method": {"known_error": "In our tests on crystals other than halides to which it gave 4 to 6 eV, HSE06 missed 14 measured band gaps by 0.4 eV on average, nearly always too narrow, and 28 edges of absorption by as much, either way."}}, "run_times": {"this_property": ["HSE06 single point with band energies (20 atoms, 30 k-points, bands at 6 k-points): 13 s on 16 vCPUs (AMD EPYC).", "r²SCAN+SOC single point with band energies (20 atoms, 48 k-points, with a search for the band edges over many further k-points): 9 s on 16 vCPUs (AMD EPYC).", "Together these used 5.9 vCPU-minutes.", "Of these, the runs added for a study of the band edges with spin–orbit coupling (methods run: r²SCAN+SOC) used 2.4 vCPU-minutes.", "A calculation may also rest on runs that weren't added for it."]}}